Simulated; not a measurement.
{"formula": "Sr5As4", "space_group": "Cmce", "property": "Seebeck coefficient against doping and temperature", "of": {"carriers": "electrons"}, "method": {"name": "Boltzmann equation at a constant relaxation time, on r²SCAN's bands with spin–orbit coupling and without rVV10", "program": "The DFT code and BoltzTraP2 26.3.1", "known_error": "In our tests on 18 doped crystals with gaps under 1 eV in r²SCAN, it missed 76 measured coefficients by 24 μV/K in the median, and nine in ten by under 100. Our checks add no k-points between the lines that a note describes, so a value can occasionally be off by several times what they show, above all where many bands cross near an edge, as in a supercell."}, "notes": ["Each mass is that of one parabolic band with as many electrons and the same conductivity or Seebeck coefficient. Those are of the electrons alone, and count the undoped crystal's own among them.", "While one sign of carrier conducts, the coefficient depends on how the relaxation time changes with energy, and not on its length. The second set of values has scattering in proportion to the density of states, which in doped crystals missed measurements by more, nearly always falling short, and sometimes had the wrong sign.", "The highest power factor is sought among the dopings of 10¹⁷ to 10²¹ per cm³ that give the coefficient the carriers' own sign, and leave the Fermi level within 0.5 eV of the gap.", "Doping only moves the Fermi level in the static crystal's bands, which is crude at 10²¹ per cm³. Phonon drag and polarons are left out, and whether the crystal can be so doped or so heated isn't calculated."], "caution": "Some of these results are doubtful; see the notes after them.", "values": {"net_doping_per_cm3": [1e+18, 1e+19, 1e+20, 1e+21], "seebeck_coefficient_microvolt_per_K": {"300 K": [-666, -468, -276, -109], "600 K": [-546, -542, -347, -152], "900 K": [-55, -319, -368, -172]}, "seebeck_coefficient_with_scattering_by_density_of_states_microvolt_per_K": {"300 K": [-580, -383, -201, -100], "600 K": [-145, -512, -330, -166], "900 K": [252, -2, -373, -208]}, "seebeck_coefficient_by_axis_microvolt_per_K": {"a": {"300 K": [null, null, null, null], "600 K": [null, null, null, null], "900 K": [null, null, null, null]}, "b": {"300 K": [null, null, -294, -119], "600 K": [-579, -555, -359, -161], "900 K": [null, -360, -377, -179]}, "c": {"300 K": [null, null, -274, -108], "600 K": [-515, -539, -345, -150], "900 K": [null, -286, -364, -170]}}, "conductivity_over_relaxation_time_1e18_per_ohm_m_s": {"300 K": [0.028, 0.28, 2.7, 23], "600 K": [0.029, 0.23, 2.3, 21], "900 K": [0.27, 0.33, 2.0, 19]}, "conductivity_over_relaxation_time_by_axis_1e18_per_ohm_m_s": {"a": {"300 K": [null, null, null, null], "600 K": [null, null, null, null], "900 K": [null, null, null, null]}, "b": {"300 K": [null, null, 3.1, 29], "600 K": [0.036, 0.29, 2.8, 27], "900 K": [0.32, 0.42, 2.7, 26]}, "c": {"300 K": [null, null, 4.5, 37], "600 K": [0.049, 0.37, 3.6, 33], "900 K": [0.47, 0.55, 3.3, 30]}}, "undoped_seebeck_coefficient_microvolt_per_K": {"300 K": null, "600 K": 18, "900 K": -17}, "undoped_seebeck_coefficient_with_scattering_by_density_of_states_microvolt_per_K": {"300 K": 706, "600 K": 446, "900 K": 272}, "undoped_seebeck_coefficient_by_axis_microvolt_per_K": {"a": {"300 K": null, "600 K": null, "900 K": null}, "b": {"300 K": null, "600 K": null, "900 K": null}, "c": {"300 K": null, "600 K": null, "900 K": null}}, "undoped_conductivity_over_relaxation_time_1e18_per_ohm_m_s": {"300 K": 1e-05, "600 K": 0.019, "900 K": 0.27}, "undoped_conductivity_over_relaxation_time_by_axis_1e18_per_ohm_m_s": {"a": {"300 K": null, "600 K": null, "900 K": null}, "b": {"300 K": 1.1e-05, "600 K": 0.023, "900 K": 0.32}, "c": {"300 K": 1.9e-05, "600 K": 0.035, "900 K": 0.47}}, "undoped_carriers_of_each_sign_per_cm3": {"300 K": 170000000000000.0, "600 K": 3.8e+17, "900 K": 6.1e+18}, "fermi_level_above_the_conduction_band_bottom_eV": {"300 K": [-0.13, -0.07, -0.01, 0.08], "600 K": [-0.32, -0.21, -0.08, 0.06], "900 K": [-0.39, -0.34, -0.17, 0.03]}, "conductivity_mass_in_electron_masses": {"300 K": [1.0, 1.0, 1.0, 1.2], "600 K": [1.2, 1.2, 1.3, 1.4], "900 K": [1.4, 1.4, 1.4, 1.5]}, "seebeck_mass_in_electron_masses": {"300 K": [3.8, 3.8, 3.9, 4.0], "600 K": [3.5, 3.5, 3.4, 3.1], "900 K": [2.8, 2.8, 2.8, 2.5]}, "highest_power_factor_over_relaxation_time_1e10_W_per_m_K2_s": {"300 K": 30, "600 K": 49, "900 K": 57}, "doping_at_that_power_factor_per_cm3": {"300 K": 5e+20, "600 K": 7e+20, "900 K": 8e+20}, "seebeck_coefficient_at_that_power_factor_microvolt_per_K": {"300 K": -154, "600 K": -182, "900 K": -189}, "gap_of_these_bands_eV": 0.69}, "structure": {"cell": {"a": 16.074, "b": 8.116, "c": 8.156}, "sites": [["Sr", "4a", 0, 0, 0], ["Sr", "16g", 0.1468, 0.1683, 0.3367], ["As", "8d", 0.1968, 0, 0], ["As", "8f", 0, 0.1105, 0.6103]], "relaxed_in": "r²SCAN+rVV10", "starting_structure": "a calculated one from the Open Quantum Materials Database"}, "ground_state": {"method": "r²SCAN+rVV10", "program": "dft", "energy_above_hull_meV_per_atom": 0, "magnetic_order": "none"}, "notes_on_the_results": {"notes": ["The undoped crystal's own electrons and holes change the coefficient by 10 μV/K or more up to 10¹⁸ per cm³ at 600 K and up to 10¹⁹ at 900 K, and the second set's often at heavier doping and lower temperature too. Those values hang on the gap, and on giving electrons and holes the same relaxation time. r²SCAN usually makes a gap too narrow. HSE06 gives these bands a gap of 1.03 eV.", "The bands have a gap of 0.69 eV, against a gap of 0.69 eV without spin–orbit coupling.", "Within 0.3 eV of their bottom, the conduction bands have minima at a point near k = (0, 0.03, 0.44) (2 valleys), at a point near k = (0, 0.47, 0) (2 valleys, 0.01 eV higher) and at the zone-boundary point k = (0, 0, 0.5) (one valley, 0.01 eV higher). Here k is in the reciprocal axes of the conventional cell. Valleys with a barrier of under 15 meV between them count as one. Where two bands cross, the interpolation can make the crossing look like a valley.", "The sums count the calculated bands' states within 1.2 eV of the band edges, with BoltzTraP2's limit on the Fermi function's argument (fd._FD_XMAX) set to 60. For the second set, our script finds the mean squared velocity at each energy in bins of 0.005 meV, on up to eight randomly shifted k-meshes.", "BoltzTraP2 interpolated the bands from 811 k-points that symmetry leaves distinct, and misses further points near the edges by about 1 meV. The crystal's lattice planes lie up to 8.2 Å apart, so each k-point near a band edge was put on a line of 12 across the zone, at right angles to those planes. As a check, the sums were repeated with lines of half as many, and with a Fourier series that is smoother from one line to the next, each time with other random shifts. That changes the given tables of Seebeck coefficients and conductivities by 5% or less, with a coefficient's size taken as at least 86 μV/K and at most 500. Any that it changes by over 5%, or doesn't give, is null, as is an axis's coefficient wherever its conductivity is. So is any mass or power factor that rests on one, or itself changes by over 10%, or whose best doping isn't settled.", "The undoped values hang on the gap, and the coefficient above all on the assumption that electrons and holes have the same relaxation time. At 900 K the two sets disagree even in its sign, so the bands alone don't settle it. At 300 K they hold only for a perfect crystal, since a real one's defects can outnumber so few carriers.", "The values without an axis are for grains of all orientations side by side. It can conduct under 5% as well along a as it does at best, so the coefficient there is of little use, and a few carriers of the other sign can set it.", "The remaining notes are on the crystal's structure and ground state.", "At its size, the gap in r²SCAN+rVV10 is typically 20 to 40% too narrow, by our tests, and can be under half the real one."]}, "run_times": {"this_property": ["r²SCAN single point, 2 runs (18 atoms): 18 s (3×3×3 k-mesh) and 41 s (90 k-points) on 4 vCPUs (AMD EPYC).", "r²SCAN single point with band energies, 5 runs (18 atoms, 48 k-points): from 9 s (bands at 13 k-points) to 22 s (bands at 63 k-points) on 16 vCPUs (AMD EPYC), summing to 66 s.", "r²SCAN+SOC single point with band energies, 4 runs (18 atoms, 36 k-points): from 80 s (bands at 24 k-points) to 4.5 min (bands at 149 k-points) on 16 vCPUs (Intel Xeon), summing to 12 min.", "r²SCAN+SOC single point with band energies, 3 runs (18 atoms, 36 k-points): from 3.0 min (bands at 144 k-points) to 9.0 min (bands at 143 k-points) on 16 vCPUs (Intel Xeon), summing to 16 min.", "BoltzTraP2, band interpolation and Boltzmann transport, 3 runs (18 atoms, 14 bands): from 7 s (811 irreducible k-points) to 14 s (712 irreducible k-points) on 4 vCPUs (AMD EPYC), summing to 31 s.", "BoltzTraP2, band interpolation and search for valleys (18 atoms, 14 bands, 386 irreducible k-points): 2 s on 4 vCPUs (AMD EPYC).", "Together these used 8.1 vCPU-hours."]}}